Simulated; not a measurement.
{"formula": "Y3SbSe2", "space_group": "P-3m1", "property": "electric field gradients and quadrupole couplings", "method": {"name": "r²SCAN+rVV10", "program": "dft", "known_error": "In our tests on 74 crystals, 83 quadrupole couplings of various elements lay typically 10% from the measured ones, and within 25% four times in five, though small ones can be far off."}, "notes": ["The gradients are for atoms at rest. Vzz is the tensor's principal value of largest size. A coupling is the size of eQVzz/h, for the isotope's tabulated quadrupole moment Q (Stone, IAEA, INDC(NDS)-0833, 2021). A site's number counts its element's sites in the structure's order.", "Spin–orbit coupling is left out, which can move the gradients at and beside Sb. In our tests it moved some heavy elements' by next to nothing, and Bi's in Bi₂Se₃ by over half."], "caution": "Some of these results are doubtful; see the notes after them.", "structure": {"cell": {"a": 4.176, "c": 10.143}, "sites": [["Y", "1a", 0, 0, 0], ["Y", "2d", "1/3", "2/3", 0.3203], ["Sb", "1b", 0, 0, 0.5], ["Se", "2d", "1/3", "2/3", 0.8411]], "relaxed_in": "r²SCAN+rVV10", "starting_structure": "a calculated one from the Open Quantum Materials Database"}, "values": {"sites": {"Y1": {"Vzz_1e21_V_per_m2": 0.78, "asymmetry": 0.0}, "Y2": {"Vzz_1e21_V_per_m2": 0.23, "asymmetry": 0.0}, "Sb": {"Vzz_1e21_V_per_m2": 2.44, "asymmetry": 0.0, "Vzz_axis": "along c", "isotope": "121Sb", "quadrupole_coupling_size_MHz": 32.1, "highest_NQR_line_MHz": 9.62}, "Se": {"Vzz_1e21_V_per_m2": -2.24, "asymmetry": 0.0}}}, "ground_state": {"method": "r²SCAN+rVV10", "program": "dft", "energy_above_hull_meV_per_atom": 11, "magnetic_order": "none"}, "notes_on_the_results": {"notes": ["At Sb, a coarser mesh of k-points changes the gradient by 7%.", "By Löwdin's projections, Sb's p orbital along the axis of Vzz holds 1.34 electrons, and the two across it 1.33 each on average. These counts move charge from anions to cations, so they compare only between sites with like neighbours, and to about 0.03 electron. In our tests an imbalance of under 0.2 electron followed the gradient poorly.", "At Y1, Y2 and Se, a coarser mesh of k-points may change the gradient by up to a quarter, or by 0.04 × 10²¹ V/m² where it is small."]}, "run_times": {"this_property": ["r²SCAN+rVV10 single point with electric field gradients (6 atoms, 3,087 k-points): 14 s on 16 vCPUs (AMD EPYC).", "r²SCAN+rVV10 single point with electric field gradients (6 atoms, 1,125 k-points): 20 s on 4 vCPUs (AMD EPYC).", "r²SCAN+rVV10 single point (6 atoms, 576 k-points): 16 s on 4 vCPUs (AMD EPYC).", "Together these used 6.1 vCPU-minutes."]}}